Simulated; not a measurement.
{"formula": "V5O12", "space_group": "C2", "property": "effective masses", "method": {"name": "r²SCAN+U without spin–orbit coupling or phonons, as the bare bands' conductivity masses, averaged over each edge's carriers at 300 K", "program": "The DFT code and BoltzTraP2 26.3.1"}, "notes": ["A carrier's mass is the harmonic mean over directions.", "The distance to the next band is the least at one k-point, among the states within 0.1 eV of the edge.", "The moments are held in their order, which a real crystal may have lost at 300 K. Another order, even of nearly the same energy, can halve or double a heavy mass.", "Values are capped at 50 mₑ. A heavier mass is only rough, and the interpolation's noise can make it far too light.", "These masses can depend strongly on the U, and with the same U two codes differed by a quarter in one of our tests. Real carriers in such a crystal may hop as small polarons, which are left out.", "The remaining notes are on the crystal's structure and ground state.", "r²SCAN+U can choose the wrong magnetic order, or give one to a crystal that really has none.", "A U can give moments to a compound with one d electron that really has none, as it does the metal SrVO₃, and VO₂, whose ions really pair."], "caution": "Some of these results are doubtful; see the notes after them.", "values": {"electron_mass_mₑ": 15, "electron_masses_by_direction_mₑ": {"at 7° from c": 9.7, "along b": 14, "at 7° from the normal to the bc plane": 40}, "electron_density_of_states_mass_mₑ": 6.8, "effective_density_of_conduction_states_at_300_K_per_cm3": 4.4e+20, "distance_to_the_next_conduction_band_of_its_spin_eV": 0.23, "hole_mass_mₑ": 11, "hole_masses_by_direction_mₑ": {"along a": 7.2, "along b": 7.6, "normal to the ab plane": "over 50"}, "hole_density_of_states_mass_mₑ": 10, "effective_density_of_valence_states_at_300_K_per_cm3": 8.2e+20, "distance_to_the_next_valence_band_of_its_spin_eV": 1.09}, "structure": {"cell": {"a": 10.032, "b": 8.586, "c": 5.86, "beta": 110.25}, "sites": [["V", "2a", 0, 0, 0], ["V", "4c", 0.2001, 0.6615, 0.9807], ["V", "4c", 0.2191, 0.4819, 0.5066], ["O", "4c", 0.0999, 0.9939, 0.3267], ["O", "4c", 0.1244, 0.1659, 0.9512], ["O", "4c", 0.1329, 0.567, 0.6968], ["O", "4c", 0.1332, 0.8423, 0.9565], ["O", "4c", 0.1575, 0.5576, 0.2036], ["O", "4c", 0.1818, 0.302, 0.4836]], "relaxed_in": "r²SCAN+U (U = 1 eV on V)", "starting_structure": "a calculated one from the Alexandria database"}, "ground_state": {"method": "r²SCAN+U", "program": "dft", "energy_above_hull_meV_per_atom": 48, "magnetic_order": "antiferromagnetic"}, "notes_on_the_results": {"notes": ["Holes: 7.21 mₑ along a, 7.61 along b and 620 normal to the ab plane, with a harmonic mean of 11.0. Their density-of-states mass, with all bands and valleys, is 10.2 mₑ. At the edge's own wavevector, the next band of its spin lies 1.24 eV lower. Among the states within 0.1 eV of the edge, that vertical distance falls to about 1.09 eV.", "The gap of these bands, 1.20 eV, is well under HSE06's, 2.65, but HSE06 can overstate the gaps of such compounds, so either may be the nearer.", "The magnetic cell is twice as large as the crystal's primitive cell. That folds the bands, so the next band can be the same one, brought from another wavevector.", "The remaining notes are on the crystal's structure and ground state.", "Another structure of this formula, one from the Materials Project in space group P2_1/c, lies 21 meV per atom below the crystal."], "on_the_method": {"known_error": "We have no test on magnets or on bands as narrow as its electrons' and holes', whose masses depend strongly on the functional and the U, and whose real carriers often hop as small polarons."}}, "run_times": {"this_property": ["r²SCAN+U single point with band energies, 4 runs (34 atoms, 90 k-points, spin-polarised): from 82 s (bands at 44 k-points) to 3.8 min (bands at 320 k-points) on 16 vCPUs (AMD EPYC), summing to 11 min.", "BoltzTraP2, band interpolation and Boltzmann transport (34 atoms, 8 bands, 173 irreducible k-points): 6 s on 4 vCPUs (AMD EPYC).", "Together these used 2.9 vCPU-hours."]}}